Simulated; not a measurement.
{"formula": "Cs2VF6", "space_group": "Immm", "property": "phonon spectrum", "method": {"name": "harmonic phonons by finite displacements in r²SCAN+U", "program": "The DFT code for the forces and phonopy 4.13 for the dynamical matrices, with our own scripts for the force constants, their interpolation and the sums", "known_error": "In our tests of r²SCAN on magnetic insulators, mostly with a U, the highest optical frequency at Γ, without any longitudinal shift, was typically 1% from the measured one and at worst 35% (17 crystals), and the entropy, which lacks the spins' part, up to 22% too low (4). Those tests had phonopy's usual interpolation, and not this one, which hasn't been tested against measurement. It's least sure for the softest sound waves, which it can make too stiff or too soft, and so for the displacements, above all in layers, chains or molecules."}, "notes": ["The force constants are from frozen waves at 5 distinct wavevectors, on a superlattice that is at least 12 Å across.", "The LO–TO splitting is from Born charges and ε∞ found by perturbation theory with PBEsol+U, on the crystal as relaxed in PBEsol+U, with a U of 2.4 eV on V, so the longitudinal modes and the highest frequency are less sure than the rest.", "The optical frequencies at Γ are without the shift of the longitudinal modes.", "The sums over the modes are given whether or not the crystal survives to each temperature, and leave out anharmonicity, thermal expansion and the spins' part.", "An instability between the calculated wavevectors could be missed, as could a weak one to a uniform strain.", "The Debye temperature is that of a Debye spectrum with the same mean frequency, and can lie far from the usual one, which rests on the sound waves.", "Wavevectors q are in the reciprocal axes of the conventional cell.", "The remaining notes are on the crystal's structure and ground state.", "In our tests on five chlorides and bromides, the gap in r²SCAN with a U was up to 1.5 eV too narrow. We have tested no fluoride, whose gap may be several eV too narrow.", "r²SCAN+U can choose the wrong magnetic order, or give one to a crystal that really has none.", "A U can give moments to a compound with one d electron that really has none, as it does the metal SrVO₃, and VO₂, whose ions really pair.", "With a U, an order of the d orbitals can distort a crystal far more than it really does."], "caution": "Some of these results are doubtful; see the notes after them.", "values": {"has_imaginary_modes": false, "highest_frequency_cm-1": 655, "optical_frequencies_at_gamma_cm-1": [62, 63, 64, 71, 74, 80, 85, 86, 86, 165, 176, 187, 242, 273, 291, 292, 295, 296, 304, 475, 570, 582, 595, 598], "highest_longitudinal_frequency_at_gamma_cm-1": 655, "frequencies_at_zone_boundary_cm-1": {"q = (0, 1/2, 1/2)": [30, 30, 50, 56, 59, 73, 76, 82, 84, 85, 85, 88, 171, 177, 190, 241, 280, 296, 298, 301, 309, 310, 478, 570, 574, 595, 644], "q = (1/2, 0, 1/2)": [30, 31, 52, 57, 59, 73, 74, 80, 84, 84, 87, 88, 166, 183, 190, 251, 272, 292, 300, 300, 308, 311, 478, 566, 590, 595, 632], "q = (1/2, 1/2, 0)": [44, 47, 48, 48, 50, 72, 80, 81, 83, 84, 87, 89, 170, 183, 190, 247, 281, 294, 295, 305, 310, 346, 479, 570, 589, 595, 624], "q = (0, 0, 1)": [44, 45, 46, 48, 50, 74, 80, 83, 84, 84, 88, 90, 169, 178, 191, 241, 271, 275, 293, 296, 307, 316, 491, 582, 595, 599, 603]}, "dispersion_cm-1": {"(ζ, 0, 0)": {"ζ = 0": [0, 0, 0, 62, 63, 64, 71, 74, 80, 85, 86, 118, 165, 180, 187, 242, 273, 291, 292, 296, 304, 307, 475, 570, 595, 598, 639], "ζ = 1/2*": [24, 38, 55, 56, 58, 65, 73, 78, 85, 86, 87, 95, 167, 183, 189, 248, 272, 290, 296, 308, 309, 309, 478, 577, 591, 595, 624], "ζ = 1": [44, 45, 46, 48, 50, 74, 80, 83, 84, 84, 88, 90, 169, 178, 191, 241, 271, 275, 293, 296, 307, 316, 491, 582, 595, 599, 603]}, "(0, ζ, 0)": {"ζ = 0": [0, 0, 0, 62, 63, 64, 71, 74, 80, 86, 86, 117, 166, 176, 187, 242, 273, 292, 295, 296, 304, 304, 475, 570, 582, 595, 655], "ζ = 1/2*": [24, 39, 53, 55, 57, 65, 73, 82, 84, 85, 87, 95, 172, 177, 190, 242, 278, 294, 295, 307, 308, 310, 478, 574, 577, 595, 639], "ζ = 1": [44, 45, 46, 48, 50, 74, 80, 83, 84, 84, 88, 90, 169, 178, 191, 241, 271, 275, 293, 296, 307, 316, 491, 582, 595, 599, 603]}, "(0, 0, ζ)": {"ζ = 0": [0, 0, 0, 62, 63, 64, 71, 74, 80, 85, 86, 119, 165, 176, 187, 242, 273, 291, 292, 295, 296, 312, 475, 582, 595, 598, 626], "ζ = 1/2*": [25, 26, 48, 56, 58, 59, 72, 78, 82, 85, 87, 106, 167, 178, 189, 241, 272, 284, 292, 296, 301, 314, 485, 582, 594, 598, 614], "ζ = 1": [44, 45, 46, 48, 50, 74, 80, 83, 84, 84, 88, 90, 169, 178, 191, 241, 271, 275, 293, 296, 307, 316, 491, 582, 595, 599, 603]}}, "density_of_states": {"bin_width_cm-1": 40, "percent_of_modes": [6, 23, 16, 0, 11, 0, 7, 17, 1, 0, 0, 3, 1, 0, 11, 4, 0]}, "mean_frequency_cm-1": 231, "mean_frequency_by_element_cm-1": {"Cs": 58, "V": 362, "F": 267}, "debye_temperature_of_the_mean_frequency_K": 443, "widest_gap_cm-1": 129, "branch_groups": [{"branches": 12, "range_cm-1": [0, 119], "kinetic_energy_percent": {"Cs": 50, "F": 42}}, {"branches": 3, "range_cm-1": [165, 191], "kinetic_energy_percent": {"F": 99}}, {"branches": 1, "range_cm-1": [241, 251], "kinetic_energy_percent": {"F": 100}}, {"branches": 6, "range_cm-1": [271, 346], "kinetic_energy_percent": {"F": 90, "V": 10}}, {"branches": 1, "range_cm-1": [475, 491], "kinetic_energy_percent": {"F": 100}}, {"branches": 4, "range_cm-1": [566, 655], "kinetic_energy_percent": {"F": 65, "V": 35}}], "zero_point_energy_meV_per_atom": 43.0, "vibrational_free_energy_meV_per_atom": {"50 K": 42, "100 K": 36, "200 K": 16, "298 K": -15, "600 K": -148, "1000 K": -382}, "vibrational_entropy_J_per_K_mol_atoms": {"50 K": 6.3, "100 K": 14.1, "200 K": 25.5, "298 K": 33.7, "600 K": 49.7, "1000 K": 62.2}, "isochoric_heat_capacity_J_per_K_mol_atoms": {"50 K": 8.7, "100 K": 13.7, "200 K": 19.2, "298 K": 21.6, "600 K": 24.0, "1000 K": 24.6}, "isochoric_specific_heat_at_298_K_J_per_g_K": 0.452, "mean_on_site_force_constant_N_per_m": {"Cs": 31, "V": 556, "F": 113}, "rms_displacement_along_one_axis_at_298_K_Å": {"Cs": 0.168, "V": 0.149, "F": 0.186}, "rms_displacement_along_one_axis_at_0_K_Å": {"Cs": 0.05, "V": 0.049, "F": 0.077}, "rms_displacement_by_axis_at_298_K_Å": {"Cs": {"a": 0.17, "b": 0.171, "c": 0.163}, "V": {"a": 0.152, "b": 0.153, "c": 0.142}, "F": {"a": 0.188, "b": 0.191, "c": 0.179}}}, "structure": {"cell": {"a": 6.29, "b": 6.319, "c": 9.144}, "sites": [["Cs", "4i", 0, 0, 0.2495], ["V", "2b", 0, 0.5, 0.5], ["F", "4j", 0.5, 0, 0.2045], ["F", "8n", 0.2962, 0.2089, 0]], "relaxed_in": "r²SCAN+U (U = 1 eV on V)", "starting_structure": "a calculated one from the Materials Cloud three-dimensional crystals database, as copied in the data set Massive Atomic Diversity"}, "ground_state": {"method": "r²SCAN+U", "program": "dft", "energy_above_hull_meV_per_atom": 0, "magnetic_order": "ferromagnetic", "kind_of_order_is_decided_in_this_method": false}, "notes_on_the_results": {"notes": ["For the interpolation, each force constant, apart from the dipoles' part, which is summed by Ewald's method, is shared among its pair's periodic images, with weights that fall as the seventh power of their distance, and the shares are then adjusted to meet Born and Huang's conditions of rotational invariance and zero stress. That leaves the modes at the superlattice's own wavevectors as they were calculated.", "The zone's boundary is listed only where a wave doubles the cell. The softest mode there has 62% of its kinetic energy on Cs, 25% on F and 13% on V.", "The forces are those of its calculated ferromagnetic order at 0 K.", "Its d or f orbitals are ordered, and how its modes split depends on which of their states the search found.", "The dispersion's lines are in the reciprocal axes of the conventional cell, and run from Γ up to the wave that doubles the primitive cell. A point with * is interpolated, which is least sure for the lowest branches, and can make a real mode imaginary, or an imaginary one real. At ζ = 0 the longitudinal modes have their shift for that direction.", "The remaining notes are on the crystal's structure and ground state.", "The crystal's structure is within 0.1 Å of space group I4/mmm.", "The crystal's relaxation began in space group Fm-3m with 9 atoms in the primitive cell, and didn't keep that symmetry.", "The magnetic order is undecided, since the lowest states are too close to rank with confidence.", "The gap depends on the order: in r²SCAN+U and on the same k-points, another state, with opposed spins and no net moment, has a gap that is 0.08 eV wider."]}, "run_times": {"this_property": ["r²SCAN+U single point (9 atoms, 128 k-points, spin-polarised): 21 s on 4 vCPUs (AMD EPYC).", "r²SCAN+U single point, 42 runs (spin-polarised): from 15 s (9 atoms, 128 k-points) to 57 s (18 atoms, 64 k-points) on 16 vCPUs (AMD EPYC), summing to 24 min.", "PBEsol+U single point, 4 runs (9 atoms, spin-polarised): from 6 s (3×3×3 k-mesh, light settings) to 8 s (48 k-points) on 4 vCPUs (AMD EPYC), summing to 27 s.", "PBEsol+U search for the lowest filling of the orbitals, 2 runs (9 atoms, 16 k-points, spin-polarised, light settings): 5 to 37 s each on 4 vCPUs (AMD EPYC).", "PBEsol+U relaxation (9 atoms, 48 k-points, spin-polarised, 8 steps): 19 s on 4 vCPUs (AMD EPYC).", "PBEsol+U relaxation (9 atoms, 200 k-points, spin-polarised, 2 steps): 8 s on 16 vCPUs (AMD EPYC).", "PBEsol+U single point with band energies, 2 runs (9 atoms, 200 k-points, spin-polarised): 15 s (bands at 8 k-points) and 28 s (bands at 76 k-points) on 4 vCPUs (AMD EPYC).", "PBEsol+U DFPT permittivity and Born charges with their ground state (9 atoms, 5×5×5 k-mesh, further k-points of its own for the field's response, spin-polarised): 73 s on 16 vCPUs (AMD EPYC).", "phonopy, phonon spectrum and thermal properties from given force constants (9 atoms): 4 s on 4 vCPUs (AMD EPYC).", "phonopy, phonon spectrum and thermal properties from given force constants (9 atoms): 24 s on 1 vCPU (Intel Xeon).", "phonopy, phonon density of states from given force constants (9 atoms): 10 s on 1 vCPU (Intel Xeon).", "phonopy, phonon dispersion from given force constants (9 atoms): 1 s on 1 vCPU (Intel Xeon).", "Together these used 6.8 vCPU-hours."]}}